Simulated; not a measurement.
{"formula": "Sr7W4O19", "space_group": "C2/m", "property": "Seebeck coefficient against doping and temperature", "of": {"carriers": "holes"}, "method": {"name": "Boltzmann equation at a constant relaxation time, on r²SCAN's bands with spin–orbit coupling", "program": "The DFT code and BoltzTraP2 26.3.1", "known_error": "In our only tests with gaps over 1 eV in r²SCAN, on three oxides and TiCoSb, whose gaps reach 2.2 eV, it fell short of all 14 measured coefficients, typically by a third. Our checks add no k-points between the lines that a note describes, so a value can occasionally be off by several times what they show, above all where many bands cross near an edge, as in a supercell."}, "notes": ["Each mass is that of one parabolic band with as many holes and the same conductivity or Seebeck coefficient.", "The values without an axis are for grains of all orientations side by side. In so low a symmetry the axes are the conductivity's principal ones, which are found anew at each doping and temperature.", "While one sign of carrier conducts, the coefficient depends on how the relaxation time changes with energy, and not on its length. The second set of values has scattering in proportion to the density of states, which in doped crystals missed measurements by more, nearly always falling short, and sometimes had the wrong sign.", "Doping only moves the Fermi level in the static crystal's bands, which is crude at 10²¹ per cm³. Phonon drag and polarons are left out, and whether the crystal can be so doped or so heated isn't calculated.", "The remaining notes are on the crystal's structure and ground state.", "In a wide-gap oxide of Ti, V, Nb, Ta, Mo or W, the gap in r²SCAN is typically 0 to 15% below the measured edge of absorption, by our tests."], "caution": "Some of these results are doubtful; see the notes after them.", "values": {"net_doping_per_cm3": [1e+18, 1e+19, 1e+20, 1e+21], "seebeck_coefficient_microvolt_per_K": {"300 K": [778, 579, 381, 187], "600 K": [830, 631, 433, 234], "900 K": [858, 660, 462, 263]}, "seebeck_coefficient_with_scattering_by_density_of_states_microvolt_per_K": {"300 K": [689, 491, 296, 130], "600 K": [822, 624, 427, 241], "900 K": [866, 668, 470, 274]}, "seebeck_coefficient_by_axis_microvolt_per_K": {"best conducting": {"300 K": [767, 569, 370, 169], "600 K": [802, 604, 405, 204], "900 K": [823, 624, 425, 316]}, "second": {"300 K": [795, 597, 400, 209], "600 K": [829, 630, 432, 230], "900 K": [910, 712, 513, 224]}, "third": {"300 K": [776, 577, 380, 192], "600 K": [872, 673, 475, 281], "900 K": [843, 645, 446, 244]}}, "conductivity_over_relaxation_time_1e18_per_ohm_m_s": {"300 K": [0.0023, 0.023, 0.23, 2.0], "600 K": [0.0016, 0.016, 0.16, 1.5], "900 K": [0.0013, 0.013, 0.13, 1.3]}, "conductivity_over_relaxation_time_by_axis_1e18_per_ohm_m_s": {"best conducting": {"300 K": [0.0033, 0.033, 0.32, 2.9], "600 K": [0.0019, 0.019, 0.19, 1.7], "900 K": [0.0014, 0.014, 0.14, 1.3]}, "second": {"300 K": [0.0021, 0.021, 0.2, 1.9], "600 K": [0.0016, 0.016, 0.15, 1.5], "900 K": [0.0013, 0.013, 0.13, 1.3]}, "third": {"300 K": [0.0016, 0.016, 0.16, 1.4], "600 K": [0.0013, 0.013, 0.13, 1.2], "900 K": [0.0013, 0.013, 0.12, 1.2]}}, "fermi_level_below_the_valence_band_top_eV": {"300 K": [-0.17, -0.11, -0.05, 0.01], "600 K": [-0.4, -0.28, -0.16, -0.04], "900 K": [-0.64, -0.46, -0.28, -0.1]}, "conductivity_mass_in_electron_masses": {"300 K": [12, 12, 12, 14], "600 K": [18, 18, 18, 19], "900 K": [21, 21, 21, 22]}, "seebeck_mass_in_electron_masses": {"300 K": [9.0, 9.0, 9.0, 8.5], "600 K": [6.7, 6.7, 6.7, 6.4], "900 K": [5.6, 5.6, 5.6, 5.4]}, "highest_power_factor_over_relaxation_time_1e10_W_per_m_K2_s": {"300 K": 7.1, "600 K": 8.2, "900 K": 8.8}, "doping_at_that_power_factor_per_cm3": {"300 K": 1e+21, "600 K": 1e+21, "900 K": 1e+21}, "seebeck_coefficient_at_that_power_factor_microvolt_per_K": {"300 K": 187, "600 K": 234, "900 K": 263}, "gap_of_these_bands_eV": 3.17}, "structure": {"cell": {"a": 13.728, "b": 5.597, "c": 10.442, "beta": 98.17}, "sites": [["Sr", "2a", 0, 0, 0], ["Sr", "4i", 0.0829, 0, 0.6615], ["Sr", "4i", 0.2924, 0, 0.9125], ["Sr", "4i", 0.3604, 0, 0.5474], ["W", "4i", 0.1748, 0, 0.2825], ["W", "4i", 0.4638, 0, 0.1808], ["O", "2b", 0, 0.5, 0], ["O", "4i", 0.1007, 0, 0.4277], ["O", "4i", 0.1949, 0, 0.1118], ["O", "4i", 0.4535, 0, 0.3559], ["O", "8j", 0.0713, 0.2598, 0.2149], ["O", "8j", 0.1219, 0.2549, 0.8706], ["O", "8j", 0.2426, 0.2582, 0.6539]], "relaxed_in": "r²SCAN", "starting_structure": "a calculated one from the Materials Project"}, "ground_state": {"method": "r²SCAN", "program": "dft", "energy_above_hull_meV_per_atom": 4, "magnetic_order": "none"}, "notes_on_the_results": {"notes": ["The holes are so heavy that they may hop rather than move in bands, which the calculation assumes.", "The bands have a gap of 3.17 eV, against a gap of 3.21 eV without spin–orbit coupling.", "Within 0.3 eV of their top, the valence bands have maxima at the zone-boundary point k = (0, 0, 0.5) (one valley), at a point near k = (0, 0.14, 0.5) (2 valleys, 0.05 eV lower), at Γ (one valley, 0.10 eV lower), at the zone-boundary point k = (0, 0, 0.5) (one valley, 0.21 eV lower) and further off at other points. Here k is in the reciprocal axes of the conventional cell. Valleys with a barrier of under 15 meV between them count as one. Where two bands cross, the interpolation can make the crossing look like a valley.", "The sums count the calculated bands' states within 1.2 eV of the band edges, with BoltzTraP2's limit on the Fermi function's argument (fd._FD_XMAX) set to 60. For the second set, our script finds the mean squared velocity at each energy in bins of 0.005 meV, on up to eight randomly shifted k-meshes.", "BoltzTraP2 interpolated the bands from 794 k-points that symmetry leaves distinct, and misses further points near the edges by about 1 meV. The crystal's lattice planes lie up to 10.3 Å apart, so each k-point near a band edge was put on a line of 16 across the zone, at right angles to those planes. As a check, the sums were repeated with lines of half as many, and with a Fourier series that is smoother from one line to the next, each time with other random shifts. That changes the given tables of Seebeck coefficients and conductivities by 4% or less, with a coefficient's size taken as at least 86 μV/K and at most 500.", "The highest power factor is sought among the dopings of 10¹⁷ to 10²¹ per cm³ that give the coefficient the carriers' own sign, and leave the Fermi level within 0.5 eV of the gap. At 300, 600 and 900 K it is still rising at one of those limits."]}, "run_times": {"this_property": ["r²SCAN+SOC single point with band energies, 2 runs (30 atoms, 30 k-points): 54 s (bands at 32 k-points) and 97 s (bands at 90 k-points) on 16 vCPUs (AMD EPYC).", "r²SCAN+SOC single point with band energies, 5 runs (30 atoms, 30 k-points): from 2.7 min to 5.2 min (both of those: bands at 144 k-points) on 16 vCPUs (Intel Xeon), summing to 21 min.", "BoltzTraP2, band interpolation and Boltzmann transport, 3 runs (30 atoms, 25 bands): from 30 s (402 irreducible k-points) to 48 s (794 irreducible k-points) on 4 vCPUs (AMD EPYC), summing to 1.9 min.", "BoltzTraP2, band interpolation and search for valleys (30 atoms, 25 bands, 82 irreducible k-points): 2 s on 4 vCPUs (AMD EPYC).", "Together these used 6.4 vCPU-hours."]}}